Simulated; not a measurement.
{"formula": "La2RhSi", "space_group": "Amm2", "property": "electric field gradients and quadrupole couplings", "method": {"name": "r²SCAN", "program": "dft", "known_error": "In our tests on 74 crystals, 83 quadrupole couplings of various elements lay typically 10% from the measured ones, and within 25% four times in five, though small ones can be far off."}, "notes": ["The gradients are for atoms at rest. Vzz is the tensor's principal value of largest size. A coupling is the size of eQVzz/h, for the isotope's tabulated quadrupole moment Q (Stone, IAEA, INDC(NDS)-0833, 2021). A site's number counts its element's sites in the structure's order."], "caution": "Some of these results are doubtful; see the notes after them.", "values": {"sites": {"La1": {"Vzz_1e21_V_per_m2": 12.0, "asymmetry": 0.07, "Vzz_axis": "along c (towards a neighbouring Rh)", "isotope": "139La", "quadrupole_coupling_size_MHz": 59.7, "highest_NQR_line_MHz": 12.8}, "La2": {"Vzz_1e21_V_per_m2": 9.73, "asymmetry": 0.98, "isotope": "139La", "quadrupole_coupling_size_MHz": 48.5, "highest_NQR_line_MHz": 9.32}, "Rh": {"Vzz_1e21_V_per_m2": -11.6, "asymmetry": 0.08}, "Si": {"Vzz_1e21_V_per_m2": -0.73, "asymmetry": 0.94}}}, "structure": {"cell": {"a": 4.297, "b": 4.497, "c": 10.39}, "sites": [["La", "2a", 0, 0, 0], ["La", "2b", 0.5, 0, 0.288], ["Rh", "2a", 0, 0, 0.7143], ["Si", "2b", 0.5, 0, 0.5886]], "relaxed_in": "r²SCAN", "starting_structure": "a calculated one from the Alexandria database"}, "ground_state": {"method": "r²SCAN", "program": "dft", "energy_above_hull_meV_per_atom": 49, "magnetic_order": "none"}, "notes_on_the_results": {"notes": ["At Rh and Si, a coarser mesh of k-points may change the gradient by up to a quarter, or by 0.04 × 10²¹ V/m² where it is small.", "Where the asymmetry is near 1, Vzz's sign and axis say little."]}, "run_times": {"this_property": ["r²SCAN single point with electric field gradients, 2 runs (4 atoms): 15 s (3,840 k-points) and 36 s (9,750 k-points) on 16 vCPUs (AMD EPYC)."]}}